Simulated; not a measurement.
{"subject": "A step of wet etching: the Si–N bond of Si(OH)₃–N(SiH₃)₂, attacked in water by H₂PO₄⁻, with 3 further water molecules", "context": "The cluster is a free molecule that stands for one site of silicon nitride, with no lattice to hold it. The etchant is met in hot phosphoric acid. Clusters and etchants are crossed systematically, so this needn't be a workable etch, and one step's rate isn't a film's etch rate.", "cluster_smiles": "O[Si:1](O)(O)[N:2]([SiH3])[SiH3]", "etchant_smiles": "[O-:3]P(O)(O)=O", "numbered_atoms": "1 is the centre, 2 leaves it, and 3 or an atom like it attacks. Protons on N, O, S and halogens are free to move, so the names are of the starting forms.", "total_charge": -1, "method": {"search": "A learned potential (OrbMol-v2), with a correction for the solvent that we fitted to DFT, searched at random for the complexes, intermediates and saddles, with protons passing directly or by way of the other molecules. It kept only paths on which the named etchant breaks the named bond, though a water may bind the centre too, and which leave the cluster's other bonds whole. So an attack by another of the molecules, on another bond or on a capping group may be faster. Most of that search ran on a quicker network that we taught to copy the potential, which then refined the lowest. All structures are closed shells, so no path by way of radicals, or of the solid's own electrons and holes, was searched.", "structures_and_vibrations": "B3LYP-D4 in PySCF, in a C-PCM continuum of water with SMD's radii (but at least 2 Å for metals), then converged the lowest candidates, followed each saddle downhill to both its ends by relaxations in short steps, and gave the vibrations, by differences of its forces. Its basis is def2-SVP on H to F, and def2-TZVP on heavier atoms without the main groups' f functions, with diffuse functions on N, chalcogens and halogens. Every structure, vibration and energy here is from DFT or beyond. ", "energies": "Final energies are single points by PySCF, in the def2-TZVPD basis with density fitting, in SMD's continuum of water at 25 °C, with SMD18's radii for Br and I and at least 2 Å for each metal. Elements past Kr have def2's scalar-relativistic core potentials, and there is no other relativity, no spin–orbit coupling and no counterpoise correction. The second continuum is C-PCM, with 1.2 times the van der Waals radii (1.32 Å for H, and at least 2.4 Å for metals) and no surface tensions. The values in a vacuum are on the same structures. There most ions with two or more negative charges don't bind their last electrons, which only the basis holds in. CCSD(T) is a composite estimate of its basis limit in a vacuum, with ωB97M-V's solvation energy added: Hartree–Fock in quadruple zeta, MP2's correlation extrapolated from triple and quadruple zeta (both by PySCF), and Psi4's DLPNO-CCSD(T) less its local MP2 in triple zeta, with its normal cut-offs, but for a tight one on pairs and looser ones on triples. The bases are jun-cc-pV(n+d)Z for H, B to F and Al to Cl, cc-pwCVnZ for the d block, and aug-cc-pwCVnZ less its highest diffuse shell for the heavier p block, with core potentials from Cu on. The d block's outer cores and the heavier p block's d shells are correlated, and other cores are frozen. On 14 small reactions of ours, the local approximation was 0.014 eV (0.6% of their mean size) from canonical CCSD(T) on average, and at most 0.04 eV (3%), and bound every complex a little too weakly.", "charges_and_bond_orders": "Charges, Wiberg's bond orders (both in intrinsic atomic orbitals) and frontier levels are ωB97M-V's in SMD. Atoms are numbered by their lines in that point's own structure, and angles are in degrees.", "free_energies": "A free energy adds to each method's energy the zero-point and thermal terms of a rigid rotor and harmonic oscillator, with Grimme's free-rotor entropy for soft modes, at 1 mol/L. Each state is the lowest arrangement that was found for it, with no symmetry number or entropy of conformers, so values are for one bond. Changes of conformer and of hydrogen bonds, the moves of protons away from an intermediate's centre or within the reactants' and products' complexes, and a metal's uptake of water are all taken to be fast.", "barriers_and_rates": "The barrier is the largest rise in free energy along the path, from the separate reactants, their complex, or any intermediate that is reached before that rise's top. B3LYP-D4, with estimated thermal terms, judges which minima off the path are so reached. But where such a minimum seemed deep enough to raise the barrier, and its way in lay within about 30 kJ/mol of that top, ωB97M-V at 25 °C settles it for all methods. Every method's barrier is along the path that is lowest by ωB97M-V, which needn't be its own lowest. Rates are Eyring's, with no tunnelling or recrossing. The continuum is that of pure water at 25 °C at every temperature, which is a rough stand-in for a hot or concentrated bath, and its own entropy is counted in the energy. Bringing molecules together costs a gas's entropy here, so a barrier from the separate reactants probably grows too fast with temperature, by roughly 15 kJ/mol in 100 K, and these rates give no reliable activation energy."}, "known_errors": "These calculations missed their check against measurements, in every method. On 31 measured rates of molecules in water, ωB97M-V's barriers are 13 kJ/mol (17%) off on average, which is over a hundredfold in rate. It orders 49 of 53 clearly different pairs of molecules' rates rightly, but its differences are about as far off as the measured ones are large. Against 19 etch rates of Si, Ge and their compounds, each taken as one site's barrier, it's 27 kJ/mol (30%) off, and orders only 16 of 21 clear pairs rightly, so it doesn't predict selectivities. Its 22 activation energies are 30 kJ/mol (51%) too low on average. No molecule tested an oxidation, fluoride's attack on Si, or any bond of Si or Ge but Si–O, and nothing tested HfO₂, ZrO₂, a low-k film or any III–V compound but AlN. For Si–N bonds, ωB97M-V's barriers are 38 kJ/mol (40%) too low on average against six etch rates of silicon nitride, and they wrongly make it faster than silica in dilute HF. In our own tests, three new searches in place of the one, with an earlier and less thorough way of following them up, moved 102 barriers by 4 kJ/mol (6%) on average, 13 of them by over 10, and by at most 26. Converging and vibrating the structures again in a triple-zeta basis on every atom moved 21 smaller cases' barriers by 1.2 kJ/mol (1.4%) on average, and by at most 4. The forces leave out the grid's response. Adding it, on a finer grid, moved 34 structures' free energies by 0.3 kJ/mol on average (0.4% of a typical barrier), and by at most 3.", "separate_reactants": {"about": "The zero of every level is the cluster alone at 1 mol/L, and the etchant together with its waters at 1 mol/L, each in the continuum.", "cluster": {"centre": "Si2", "centre's_charge": 1.9, "centre's_neighbours": [{"atoms": "Si2–N5", "group": "N(Si)(Si), which leaves", "length_ang": 1.715, "bond_order": 0.74, "charge": -1.35, "hydrogen_bonds_accepted": 0}, {"atoms": "Si2–O1", "group": "OH", "length_ang": 1.641, "bond_order": 0.75, "charge": -0.9, "hydrogen_bonds_accepted": 0, "angle_from_the_leaving_atom": 103}, {"atoms": "Si2–O3", "group": "OH", "length_ang": 1.64, "bond_order": 0.75, "charge": -0.91, "hydrogen_bonds_accepted": 0, "angle_from_the_leaving_atom": 114}, {"atoms": "Si2–O4", "group": "OH", "length_ang": 1.64, "bond_order": 0.75, "charge": -0.91, "hydrogen_bonds_accepted": 0, "angle_from_the_leaving_atom": 114}], "highest_filled_eV": -9.952, "lowest_empty_eV": 0.668}, "etchant_with_its_waters": {"molecules": "H₂PO₄⁻ + 3 H₂O", "highest_filled_eV": -10.132}}, "mechanism": "associative: the centre takes a new group, and the bond breaks afterwards", "lowest_path_found": [{"point": "the reactants' complex", "molecules": "Si₃H₉NO₃ + H₂PO₄⁻ + 3 H₂O", "free_energy_at_25_C_kJ_per_mol": {"ωB97M-V": 7.1, "PBE0-D3(BJ)": 1.8, "r²SCAN-D4": -0.1, "LC-ωPBE-D3(BJ)": 8.4, "ωB97M-V in C-PCM": 1.9}, "energy_without_thermal_terms_by_ωB97M-V_kJ_per_mol": -59.3, "centre": "Si2", "centre's_charge": 1.87, "centre's_neighbours": [{"atoms": "Si2–N5", "group": "N(Si)(Si), which leaves", "length_ang": 1.72, "bond_order": 0.74, "charge": -1.35, "hydrogen_bonds_accepted": 0}, {"atoms": "Si2–O1", "group": "OH", "length_ang": 1.633, "bond_order": 0.77, "charge": -0.93, "hydrogen_bonds_accepted": 0, "angle_from_the_leaving_atom": 106}, {"atoms": "Si2–O3", "group": "OH", "length_ang": 1.653, "bond_order": 0.71, "charge": -0.89, "hydrogen_bonds_accepted": 1, "angle_from_the_leaving_atom": 112}, {"atoms": "Si2–O4", "group": "OH", "length_ang": 1.63, "bond_order": 0.78, "charge": -0.94, "hydrogen_bonds_accepted": 0, "angle_from_the_leaving_atom": 108}]}, {"point": "saddle 1", "what": "Between the two ends of its descents, Si2–O12 forms.", "unstable_mode_per_cm": "78i", "that_mode_mostly_changes": ["Si2–O12"], "free_energy_at_25_C_kJ_per_mol": {"ωB97M-V": 36.6, "PBE0-D3(BJ)": 39.6, "r²SCAN-D4": 34.7, "LC-ωPBE-D3(BJ)": 36.4, "ωB97M-V in C-PCM": 31.6}, "energy_without_thermal_terms_by_ωB97M-V_kJ_per_mol": -35.1, "centre": "Si2", "centre's_charge": 1.84, "centre's_neighbours": [{"atoms": "Si2–N5", "group": "N(Si)(Si), which leaves", "length_ang": 1.739, "bond_order": 0.7, "charge": -1.34, "hydrogen_bonds_accepted": 0}, {"atoms": "Si2–O1", "group": "OH", "length_ang": 1.677, "bond_order": 0.68, "charge": -0.87, "hydrogen_bonds_accepted": 1, "angle_from_the_leaving_atom": 117}, {"atoms": "Si2–O3", "group": "OH", "length_ang": 1.646, "bond_order": 0.77, "charge": -0.92, "hydrogen_bonds_accepted": 0, "angle_from_the_leaving_atom": 118}, {"atoms": "Si2–O4", "group": "OH", "length_ang": 1.703, "bond_order": 0.63, "charge": -0.93, "hydrogen_bonds_accepted": 0, "angle_from_the_leaving_atom": 100}, {"atoms": "Si2–O12", "group": "O(P)", "length_ang": 2.209, "bond_order": 0.24, "charge": -0.99, "hydrogen_bonds_accepted": 1, "angle_from_the_leaving_atom": 82}]}, {"point": "intermediate 1", "what": "an adduct", "molecules": "Si₃H₁₁PNO₇⁻ + 3 H₂O", "free_energy_at_25_C_kJ_per_mol": {"ωB97M-V": 34.0, "PBE0-D3(BJ)": 36.7, "r²SCAN-D4": 31.4, "LC-ωPBE-D3(BJ)": 33.1, "ωB97M-V in C-PCM": 29.5}, "energy_without_thermal_terms_by_ωB97M-V_kJ_per_mol": -38.8, "centre": "Si2", "centre's_charge": 1.82, "centre's_neighbours": [{"atoms": "Si2–N5", "group": "N(Si)(Si), which leaves", "length_ang": 1.754, "bond_order": 0.69, "charge": -1.34, "hydrogen_bonds_accepted": 0}, {"atoms": "Si2–O1", "group": "OH", "length_ang": 1.691, "bond_order": 0.66, "charge": -0.87, "hydrogen_bonds_accepted": 1, "angle_from_the_leaving_atom": 118}, {"atoms": "Si2–O3", "group": "OH", "length_ang": 1.662, "bond_order": 0.75, "charge": -0.93, "hydrogen_bonds_accepted": 0, "angle_from_the_leaving_atom": 119}, {"atoms": "Si2–O4", "group": "OH", "length_ang": 1.735, "bond_order": 0.59, "charge": -0.94, "hydrogen_bonds_accepted": 0, "angle_from_the_leaving_atom": 96}, {"atoms": "Si2–O12", "group": "O(P)", "length_ang": 1.971, "bond_order": 0.36, "charge": -0.97, "hydrogen_bonds_accepted": 1, "angle_from_the_leaving_atom": 86}]}, {"point": "saddle 2", "what": "Between the two ends of its descents, H26 moves from O11 to N5.", "unstable_mode_per_cm": "998i", "that_mode_mostly_changes": ["N5–H26", "O11–H26"], "free_energy_at_25_C_kJ_per_mol": {"ωB97M-V": 67.2, "PBE0-D3(BJ)": 62.1, "r²SCAN-D4": 56.8, "LC-ωPBE-D3(BJ)": 60.0, "ωB97M-V in C-PCM": 63.3}, "energy_without_thermal_terms_by_ωB97M-V_kJ_per_mol": 0.1, "centre": "Si2", "centre's_charge": 1.82, "centre's_neighbours": [{"atoms": "Si2–N5", "group": "N(Si)(Si), which leaves", "length_ang": 1.845, "bond_order": 0.55, "charge": -1.24, "hydrogen_bonds_accepted": 1}, {"atoms": "Si2–O1", "group": "OH", "length_ang": 1.669, "bond_order": 0.73, "charge": -0.92, "hydrogen_bonds_accepted": 0, "angle_from_the_leaving_atom": 113}, {"atoms": "Si2–O3", "group": "OH", "length_ang": 1.688, "bond_order": 0.69, "charge": -0.87, "hydrogen_bonds_accepted": 1, "angle_from_the_leaving_atom": 116}, {"atoms": "Si2–O4", "group": "OH", "length_ang": 1.738, "bond_order": 0.59, "charge": -0.94, "hydrogen_bonds_accepted": 0, "angle_from_the_leaving_atom": 94}, {"atoms": "Si2–O12", "group": "O(P)", "length_ang": 1.82, "bond_order": 0.48, "charge": -1.0, "hydrogen_bonds_accepted": 0, "angle_from_the_leaving_atom": 91}], "other_changing_bonds": [{"atoms": "N5–H26", "length_ang": 1.328, "bond_order": 0.38}, {"atoms": "O11–H26", "length_ang": 1.19, "bond_order": 0.44}]}, {"point": "intermediate 2", "what": "an adduct", "molecules": "Si₃H₁₁PNO₇⁻ + 3 H₂O", "free_energy_at_25_C_kJ_per_mol": {"ωB97M-V": 24.0, "PBE0-D3(BJ)": 26.7, "r²SCAN-D4": 22.2, "LC-ωPBE-D3(BJ)": 23.5, "ωB97M-V in C-PCM": 19.7}, "energy_without_thermal_terms_by_ωB97M-V_kJ_per_mol": -47.0, "centre": "Si2", "centre's_charge": 1.85, "centre's_neighbours": [{"atoms": "Si2–N5", "group": "NH(Si)(Si), which leaves", "length_ang": 2.107, "bond_order": 0.33, "charge": -1.11, "hydrogen_bonds_accepted": 0}, {"atoms": "Si2–O1", "group": "OH", "length_ang": 1.653, "bond_order": 0.72, "charge": -0.92, "hydrogen_bonds_accepted": 0, "angle_from_the_leaving_atom": 85}, {"atoms": "Si2–O3", "group": "OH", "length_ang": 1.657, "bond_order": 0.72, "charge": -0.93, "hydrogen_bonds_accepted": 0, "angle_from_the_leaving_atom": 84}, {"atoms": "Si2–O4", "group": "OH", "length_ang": 1.668, "bond_order": 0.7, "charge": -0.92, "hydrogen_bonds_accepted": 0, "angle_from_the_leaving_atom": 84}, {"atoms": "Si2–O10", "group": "O(P)", "length_ang": 1.75, "bond_order": 0.57, "charge": -1.0, "hydrogen_bonds_accepted": 0, "angle_from_the_leaving_atom": 178}]}, {"point": "saddle 3", "what": "Between the two ends of its descents, Si2–N5 breaks.", "unstable_mode_per_cm": "122i", "that_mode_mostly_changes": ["Si2–N5"], "free_energy_at_25_C_kJ_per_mol": {"ωB97M-V": 24.7, "PBE0-D3(BJ)": 28.4, "r²SCAN-D4": 22.5, "LC-ωPBE-D3(BJ)": 27.1, "ωB97M-V in C-PCM": 18.9}, "energy_without_thermal_terms_by_ωB97M-V_kJ_per_mol": -44.3, "centre": "Si2", "centre's_charge": 1.88, "centre's_neighbours": [{"atoms": "Si2–N5", "group": "NH(Si)(Si), which leaves", "length_ang": 2.361, "bond_order": 0.2, "charge": -1.14, "hydrogen_bonds_accepted": 0}, {"atoms": "Si2–O1", "group": "OH", "length_ang": 1.64, "bond_order": 0.74, "charge": -0.92, "hydrogen_bonds_accepted": 0, "angle_from_the_leaving_atom": 81}, {"atoms": "Si2–O3", "group": "OH", "length_ang": 1.647, "bond_order": 0.74, "charge": -0.92, "hydrogen_bonds_accepted": 0, "angle_from_the_leaving_atom": 81}, {"atoms": "Si2–O4", "group": "OH", "length_ang": 1.655, "bond_order": 0.72, "charge": -0.91, "hydrogen_bonds_accepted": 0, "angle_from_the_leaving_atom": 80}, {"atoms": "Si2–O10", "group": "O(P)", "length_ang": 1.714, "bond_order": 0.61, "charge": -1.0, "hydrogen_bonds_accepted": 0, "angle_from_the_leaving_atom": 178}]}, {"point": "the products' complex", "molecules": "SiH₄PO₇⁻ + Si₂H₇N + 3 H₂O", "free_energy_at_25_C_kJ_per_mol": {"ωB97M-V": -16.6, "PBE0-D3(BJ)": -22.2, "r²SCAN-D4": -26.1, "LC-ωPBE-D3(BJ)": -16.3, "ωB97M-V in C-PCM": -21.0}, "energy_without_thermal_terms_by_ωB97M-V_kJ_per_mol": -78.2, "centre": "Si2", "centre's_charge": 1.94, "centre's_neighbours": [{"atoms": "Si2–N5", "group": "NH(Si)(Si), which leaves", "length_ang": 3.829, "bond_order": 0, "charge": -1.17, "hydrogen_bonds_accepted": 1}, {"atoms": "Si2–O1", "group": "OH", "length_ang": 1.63, "bond_order": 0.76, "charge": -0.91, "hydrogen_bonds_accepted": 0}, {"atoms": "Si2–O3", "group": "OH", "length_ang": 1.633, "bond_order": 0.75, "charge": -0.92, "hydrogen_bonds_accepted": 1}, {"atoms": "Si2–O4", "group": "OH", "length_ang": 1.625, "bond_order": 0.79, "charge": -0.94, "hydrogen_bonds_accepted": 0}, {"atoms": "Si2–O12", "group": "O(P)", "length_ang": 1.643, "bond_order": 0.69, "charge": -0.99, "hydrogen_bonds_accepted": 0}]}], "barrier": {"at_25_C_kJ_per_mol": {"ωB97M-V": 67.2, "PBE0-D3(BJ)": 62.1, "r²SCAN-D4": 56.9, "LC-ωPBE-D3(BJ)": 60.0, "ωB97M-V in C-PCM": 63.3}, "range_over_the_methods_kJ_per_mol": 10.3, "that_range_as_percent_of_ωB97M-V's_barrier": 15, "by_ωB97M-V_it_runs": "from the separate reactants to saddle 2", "its_parts_by_ωB97M-V_kJ_per_mol": {"energy_in_a_vacuum": -133.1, "the_continuum": 133.2, "zero_point_energy": 6.3, "thermal_enthalpy": -3.8, "minus_T_times_entropy": 64.6}, "the_same_rise_by_the_structures'_B3LYP-D4_kJ_per_mol": 69.3}, "rates": [{"celsius": 25, "barrier_by_ωB97M-V_kJ_per_mol": 67.2, "log10_of_the_rate_per_second_with_1_mol_per_L_of_etchant": {"ωB97M-V": 1.0, "PBE0-D3(BJ)": 1.9, "r²SCAN-D4": 2.8, "LC-ωPBE-D3(BJ)": 2.3, "ωB97M-V in C-PCM": 1.7}, "log10_of_the_dilute_rate_constant_from_the_separate_reactants_by_ωB97M-V_L_per_mol_s": 1.0}, {"celsius": 80, "barrier_by_ωB97M-V_kJ_per_mol": 79.2, "log10_of_the_rate_per_second_with_1_mol_per_L_of_etchant": {"ωB97M-V": 1.2, "PBE0-D3(BJ)": 1.9, "r²SCAN-D4": 2.7, "LC-ωPBE-D3(BJ)": 2.2, "ωB97M-V in C-PCM": 1.7}}, {"celsius": 160, "barrier_by_ωB97M-V_kJ_per_mol": 96.5, "log10_of_the_rate_per_second_with_1_mol_per_L_of_etchant": {"ωB97M-V": 1.3, "PBE0-D3(BJ)": 1.9, "r²SCAN-D4": 2.6, "LC-ωPBE-D3(BJ)": 2.2, "ωB97M-V in C-PCM": 1.8}}], "another_path": {"mechanism": "associative: the centre takes a new group, and the bond breaks afterwards", "points": ["the reactants' complex", {"point": "saddle 4", "what": "Between the two ends of its descents, Si2–O12 forms and H26 moves from O11 to N5.", "unstable_mode_per_cm": "973i", "that_mode_mostly_changes": ["N5–H26", "O11–H26"], "free_energy_at_25_C_kJ_per_mol": {"ωB97M-V": 71.5, "PBE0-D3(BJ)": 66.0, "r²SCAN-D4": 62.0, "LC-ωPBE-D3(BJ)": 63.1, "ωB97M-V in C-PCM": 74.3}, "energy_without_thermal_terms_by_ωB97M-V_kJ_per_mol": 7.9, "centre": "Si2", "centre's_charge": 1.82, "centre's_neighbours": [{"atoms": "Si2–N5", "group": "N(Si)(Si), which leaves", "length_ang": 1.847, "bond_order": 0.55, "charge": -1.24, "hydrogen_bonds_accepted": 1}, {"atoms": "Si2–O1", "group": "OH", "length_ang": 1.728, "bond_order": 0.59, "charge": -0.94, "hydrogen_bonds_accepted": 0, "angle_from_the_leaving_atom": 94}, {"atoms": "Si2–O3", "group": "OH", "length_ang": 1.675, "bond_order": 0.72, "charge": -0.9, "hydrogen_bonds_accepted": 0, "angle_from_the_leaving_atom": 119}, {"atoms": "Si2–O4", "group": "OH", "length_ang": 1.665, "bond_order": 0.73, "charge": -0.92, "hydrogen_bonds_accepted": 0, "angle_from_the_leaving_atom": 111}, {"atoms": "Si2–O12", "group": "O(P)", "length_ang": 1.874, "bond_order": 0.45, "charge": -1.0, "hydrogen_bonds_accepted": 0, "angle_from_the_leaving_atom": 90}], "other_changing_bonds": [{"atoms": "N5–H26", "length_ang": 1.325, "bond_order": 0.38}, {"atoms": "O11–H26", "length_ang": 1.188, "bond_order": 0.44}]}, "intermediate 2", "saddle 3", "the products' complex"], "barrier_at_25_C_kJ_per_mol": {"ωB97M-V": 71.5, "PBE0-D3(BJ)": 66.0, "r²SCAN-D4": 62.1, "LC-ωPBE-D3(BJ)": 63.1, "ωB97M-V in C-PCM": 74.3}}, "net_reaction": {"about": "That bond's reaction with the neutral reagent, between separate molecules in the continuum with no explicit water, each at 1 mol/L but for water, which is pure. Against eight measured equilibria, ωB97M-V's net reactions are 28 kJ/mol (109%) too favourable for the four in which HF replaces a borate's OH, and 6 (47%) off on average for the rest.", "smiles": "O=P(O)(O)O + O[Si](O)(O)N([SiH3])[SiH3] >> O=P(O)(O)O[Si](O)(O)O + [SiH3]N[SiH3]", "free_energy_at_25_C_kJ_per_mol": {"ωB97M-V": -32.2, "PBE0-D3(BJ)": -30.3, "r²SCAN-D4": -34.7, "LC-ωPBE-D3(BJ)": -28.7, "CCSD(T)": -33.6, "ωB97M-V in C-PCM": -36.5}, "energy_without_thermal_terms_by_ωB97M-V_kJ_per_mol": -31.3}, "other_saddles_or_held_points": {"about": "These are the structures' own B3LYP-D4 energies, with no thermal terms, above the reactants' complex. None is on the paths above.", "list": [{"between": ["intermediate 2", "an adduct"], "is_a_saddle": true, "energy_kJ_per_mol": 87.6, "changing_bonds_ang": ["O–H 1.19", "O–H 1.23"]}, {"between": ["the reactants' complex", "an adduct"], "is_a_saddle": true, "energy_kJ_per_mol": 91.2, "changing_bonds_ang": ["Si–O 2.43"]}]}, "starts_in_the_search": 9346, "series": ["Si–N(SiH₃)₂, with NH₂ or OH on the centre, in which what changes is the number of OH groups on the centre", "Si(OH)₃ bound to N, in which what changes is the group that leaves", "Si(OH)₃ bound to SiH₃ through a bridge, in which what changes is the bridge", "Si(OH)₃–N(SiH₃)₂ with each etchant"], "structures_ang": {"the separate cluster": ["O 1.370 1.654 0.759", "Si 0.498 1.068 -0.501", "O 1.405 0.837 -1.848", "O -0.605 2.141 -1.068", "N -0.192 -0.372 0.126", "Si 0.093 -0.876 1.779", "Si -1.209 -1.384 -0.876", "H 1.863 2.482 0.658", "H 2.133 0.199 -1.802", "H -1.312 2.427 -0.471", "H 1.529 -1.132 2.041", "H -0.408 0.120 2.756", "H -0.659 -2.144 1.958", "H -0.630 -2.744 -1.007", "H -2.565 -1.513 -0.288", "H -1.310 -0.761 -2.216"], "the reactants' complex": ["O 0.855 -1.592 -0.479", "Si 0.324 -0.808 0.853", "O -0.820 0.307 0.426", "O 1.487 0.007 1.654", "N -0.298 -2.023 1.899", "Si -0.866 -1.619 3.499", "Si -0.394 -3.684 1.369", "O 0.103 4.740 -1.500", "P -0.085 3.266 -1.379", "O 1.062 2.365 -1.803", "O -1.395 2.873 -2.218", "O -0.450 2.940 0.149", "O 0.740 -0.107 -2.713", "O -1.860 0.212 -2.068", "O 2.839 1.737 0.121", "H 0.882 -1.097 -1.340", "H -1.338 0.153 -0.402", "H 1.993 0.695 1.137", "H 0.005 -2.203 4.550", "H -0.871 -0.144 3.640", "H -2.242 -2.134 3.711", "H 0.940 -4.250 1.055", "H -1.270 -3.843 0.183", "H -0.978 -4.453 2.498", "H 3.081 2.561 0.570", "H -1.628 1.906 -2.196", "H 1.256 -0.266 -3.517", "H 0.908 0.840 -2.438", "H -1.035 -0.094 -2.516", "H -2.602 -0.257 -2.478", "H 2.204 2.010 -0.596", "H -0.550 1.964 0.328"], "saddle 1": ["O -2.214 0.101 -0.144", "Si -1.335 -1.167 0.513", "O -1.086 -2.530 -0.374", "O -2.632 -1.727 1.465", "N -0.198 -0.782 1.770", "Si 1.524 -0.906 1.559", "Si -0.833 -0.324 3.322", "O 0.700 -2.110 -2.400", "P 0.861 -0.654 -2.083", "O 2.407 -0.310 -2.067", "O 0.289 0.286 -3.230", "O 0.212 -0.241 -0.764", "O -2.069 1.199 -2.602", "O 2.827 2.213 -1.433", "O 0.392 2.400 -0.207", "H -3.135 0.100 0.160", "H -0.427 -2.509 -1.107", "H -2.502 -2.594 1.873", "H 2.199 0.350 1.158", "H 1.896 -1.998 0.633", "H 2.086 -1.266 2.893", "H 0.244 0.385 4.062", "H -1.261 -1.474 4.161", "H -1.977 0.609 3.184", "H 2.616 0.649 -1.832", "H -0.631 0.662 -3.029", "H -2.134 0.829 -1.683", "H -2.047 2.162 -2.488", "H 1.992 2.395 -0.928", "H 3.542 2.313 -0.786", "H 0.254 1.429 -0.349", "H 0.440 2.509 0.754"], "intermediate 1": ["O -2.106 0.360 -0.072", "Si -1.271 -1.005 0.476", "O -1.258 -2.427 -0.385", "O -2.627 -1.464 1.457", "N -0.149 -0.803 1.809", "Si 1.564 -0.985 1.607", "Si -0.818 -0.486 3.380", "O 0.538 -2.091 -2.436", "P 0.803 -0.677 -2.030", "O 2.361 -0.447 -1.954", "O 0.314 0.382 -3.097", "O 0.166 -0.303 -0.677", "O -1.830 1.633 -2.394", "O 2.970 2.031 -1.374", "O 0.585 2.385 -0.104", "H -3.002 0.402 0.293", "H -0.620 -2.494 -1.128", "H -2.609 -2.384 1.752", "H 2.279 0.247 1.192", "H 1.898 -2.078 0.665", "H 2.130 -1.372 2.929", "H 0.286 0.024 4.238", "H -1.373 -1.680 4.069", "H -1.859 0.570 3.346", "H 2.644 0.501 -1.732", "H -0.549 0.872 -2.865", "H -2.596 1.420 -2.949", "H -1.991 1.172 -1.525", "H 2.145 2.280 -0.882", "H 3.686 2.098 -0.724", "H 0.342 1.441 -0.245", "H -0.053 2.882 -0.639"], "saddle 2": ["O 0.529 0.912 2.532", "Si -0.132 -0.203 1.483", "O 0.065 -1.876 1.369", "O -1.516 -0.459 2.503", "N -1.116 0.583 0.133", "Si -2.661 -0.230 -0.220", "Si -1.264 2.349 0.306", "O 2.799 1.335 -1.046", "P 1.833 0.197 -0.962", "O 2.537 -1.110 -1.520", "O 0.508 0.408 -1.768", "O 1.386 -0.099 0.485", "O 2.748 2.409 1.559", "O 0.892 -3.085 -0.967", "O -0.650 -1.852 -2.934", "H 1.349 1.352 2.216", "H -0.611 -2.361 1.865", "H -1.837 0.336 2.950", "H -3.746 0.306 0.633", "H -2.514 -1.687 -0.047", "H -2.986 0.073 -1.634", "H -2.145 2.815 -0.792", "H -1.878 2.700 1.605", "H 0.076 2.955 0.177", "H 1.982 -1.938 -1.344", "H -0.350 0.486 -0.948", "H 3.596 2.199 1.978", "H 2.835 2.075 0.635", "H 0.233 -2.810 -1.646", "H 0.553 -2.713 -0.117", "H -0.209 -1.014 -2.669", "H -0.306 -2.050 -3.818"], "intermediate 2": ["O 0.186 -1.178 -1.157", "Si -0.216 0.403 -0.886", "O -1.810 0.817 -0.704", "O 0.910 1.560 -1.306", "N -0.671 0.429 -2.944", "Si -1.689 1.835 -3.393", "Si -1.308 -1.161 -3.485", "O 0.103 1.582 3.042", "P -0.552 0.401 2.188", "O 0.211 0.433 0.811", "O -2.002 0.756 1.983", "O -0.273 -0.930 2.863", "O 2.655 1.202 3.680", "O 2.108 -1.434 4.018", "O 0.485 -2.783 1.031", "H 0.338 -1.744 -0.359", "H -2.083 0.887 0.245", "H 0.254 0.552 -3.377", "H -3.103 1.432 -3.256", "H -1.409 2.145 -4.816", "H -1.363 3.010 -2.566", "H -2.046 -0.907 -4.752", "H -0.194 -2.081 -3.776", "H -2.268 -1.685 -2.498", "H 1.221 -1.292 3.590", "H 1.394 1.909 -0.543", "H 2.613 0.219 3.801", "H 1.074 1.455 3.264", "H 2.576 -2.045 3.429", "H 3.232 1.341 2.914", "H 1.416 -2.980 1.214", "H 0.212 -2.148 1.744"], "saddle 3": ["O 0.214 -1.131 -1.140", "Si -0.169 0.426 -0.790", "O -1.760 0.836 -0.685", "O 0.904 1.558 -1.343", "N -0.709 0.423 -3.088", "Si -1.718 1.822 -3.480", "Si -1.320 -1.179 -3.536", "O 0.122 1.585 3.120", "P -0.525 0.425 2.242", "O 0.263 0.486 0.867", "O -1.968 0.784 2.009", "O -0.253 -0.923 2.881", "O 2.633 1.180 3.846", "O 2.143 -1.486 3.986", "O 0.426 -2.773 1.008", "H 0.332 -1.737 -0.361", "H -2.054 0.910 0.258", "H 0.236 0.549 -3.467", "H -3.129 1.430 -3.273", "H -1.532 2.176 -4.911", "H -1.360 2.995 -2.659", "H -2.092 -1.050 -4.804", "H -0.194 -2.100 -3.782", "H -2.250 -1.681 -2.507", "H 1.253 -1.324 3.574", "H 1.417 1.980 -0.637", "H 2.612 0.189 3.898", "H 1.084 1.445 3.378", "H 2.620 -2.034 3.345", "H 3.249 1.385 3.125", "H 1.345 -3.022 1.190", "H 0.182 -2.145 1.737"], "the products' complex": ["O -2.105 -1.375 1.553", "Si -1.177 -0.035 1.605", "O 0.376 -0.477 1.365", "O -1.407 0.736 3.017", "N 0.478 -2.150 -1.125", "Si -1.084 -2.528 -1.793", "Si 1.951 -3.046 -1.348", "O -2.773 3.042 -0.398", "P -1.483 2.296 -0.366", "O -0.303 2.958 0.318", "O -1.100 1.894 -1.855", "O -1.717 0.868 0.342", "O 1.924 1.497 0.404", "O 1.142 0.535 -2.079", "O -0.328 3.191 3.006", "H -1.930 -2.101 2.169", "H 1.040 0.212 1.094", "H -0.991 1.636 3.124", "H -1.907 -1.299 -1.863", "H -0.859 -3.067 -3.156", "H -1.829 -3.545 -1.006", "H 2.043 -3.437 -2.775", "H 2.022 -4.281 -0.520", "H 3.096 -2.179 -0.979", "H 0.437 -1.677 -0.208", "H -0.240 1.371 -1.952", "H 2.685 1.901 0.846", "H 1.194 2.175 0.394", "H 0.914 -0.397 -1.855", "H 1.620 0.857 -1.283", "H 0.593 3.212 3.307", "H -0.280 3.215 2.014"], "saddle 4": ["O -1.464 -0.105 2.791", "Si -0.104 -0.021 1.729", "O 0.147 -1.653 2.006", "O 0.554 1.302 2.497", "N -1.106 0.487 0.263", "Si -2.569 -0.490 -0.010", "Si -1.392 2.245 0.191", "O 2.870 1.093 -1.056", "P 1.851 0.023 -0.822", "O 2.482 -1.365 -1.262", "O 0.519 0.211 -1.621", "O 1.431 -0.090 0.656", "O 2.768 2.581 1.301", "O -0.590 -1.861 -3.062", "O 0.690 -3.309 -1.129", "H -1.842 0.754 3.018", "H 0.917 -1.992 1.531", "H 1.357 1.690 2.081", "H -3.718 0.053 0.751", "H -2.303 -1.893 0.362", "H -2.880 -0.406 -1.456", "H -2.313 2.478 -0.947", "H -2.028 2.725 1.438", "H -0.107 2.931 -0.045", "H 1.844 -2.140 -1.167", "H -0.330 0.320 -0.798", "H 2.512 3.490 1.088", "H 2.846 2.128 0.427", "H -0.162 -1.978 -3.924", "H -0.167 -1.061 -2.670", "H 0.124 -2.918 -1.842", "H 0.163 -3.230 -0.319"]}, "run_times": ["search by a learned potential (OrbMol-v2) plus a model of solvation (32 atoms): 788 s on 32 vCPUs (AMD EPYC).", "convergence of saddles, with the descents to their ends, by B3LYP-D4 in C-PCM water, in PySCF, 8 runs (32 atoms): 414 to 1,466 s each on 16 vCPUs (AMD EPYC, Intel Xeon).", "relaxation of the lowest candidates by B3LYP-D4 in C-PCM water, in PySCF, 4 runs (32 atoms): 522 to 726 s each on 16 vCPUs (AMD EPYC, Intel Xeon).", "vibrations by B3LYP-D4 in C-PCM water, in PySCF, 8 runs (32 atoms): 924 to 1,694 s each on 32 vCPUs (AMD EPYC, Intel Xeon).", "def2-TZVPD single points in PySCF, in four functionals in SMD water, and in ωB97M-V also in C-PCM and a vacuum, 14 runs (32 atoms): 790 to 1,149 s each on 8 vCPUs (AMD EPYC, Intel Xeon).", "search by a learned potential (OrbMol-v2) plus a model of solvation, 3 runs (14 to 16 atoms): 189 to 438 s each on 16 vCPUs (AMD EPYC).", "relaxation of the lowest candidates by B3LYP-D4 in C-PCM water, in PySCF, 4 runs (8 to 16 atoms): 53 to 279 s each on 4 vCPUs (AMD EPYC, Intel Xeon).", "vibrations by B3LYP-D4 in C-PCM water, in PySCF, 3 runs (14 to 16 atoms): 196 to 222 s each on 16 vCPUs (AMD EPYC, Intel Xeon).", "search by a learned potential (OrbMol-v2) plus a model of solvation, 2 runs (8 to 10 atoms): 133 to 161 s each on 4 vCPUs (AMD EPYC).", "vibrations by B3LYP-D4 in C-PCM water, in PySCF, 2 runs (8 to 10 atoms): 79 to 86 s each on 4 vCPUs (AMD EPYC).", "relaxation of the lowest candidates by B3LYP-D4 in C-PCM water, in PySCF (14 atoms): 173 s on 8 vCPUs (Intel Xeon).", "def2-TZVPD single points in PySCF, in four functionals in SMD water, and in ωB97M-V also in C-PCM and a vacuum, 5 runs (8 to 16 atoms): 84 to 285 s each on 4 vCPUs (AMD EPYC)."]}